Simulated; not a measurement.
{"conductor": "HfN (rock salt)", "space_group": "Fm-3m (225)", "shape": "a free-standing (111) film with both faces ending in Hf", "atoms_in_the_bare_cut's_repeat": "Hf3N2", "nominal_thickness_nm_at_r²SCAN's_lattice": 0.65, "series": ["The (111) films of HfN (rock salt) with both faces ending in Hf", "Conductors' bare films of about 0.7 nm in thickness"], "about": "The ballistic conductance counts the channels that are open along the current, with the atoms at rest. It's the most that this perfect periodic structure could pass, with ideal contacts, and isn't a resistivity: a real line conducts far less once it's longer than a mean free path, and roughness can scatter its surface's states most.", "method": "Plane-wave PAW DFT in VASP, in r²SCAN, PBEsol and RPBE, at 450 eV, with the datasets N and Hf_pv, about 15 Å of vacuum and no dipole correction. The structure is r²SCAN's, and in PBEsol and RPBE it's scaled evenly to that method's own bulk volume, without being relaxed again. The self-consistent run, which gives the work function, has a Gaussian smearing of 0.06 eV, and k-points that span 60 Å or more. In its fixed potential we took the bands and their slopes at 1099 k-points in r²SCAN, on a mesh that is 3 times as fine near the Fermi level. Our own script then continued each level linearly across its cell of that mesh, found the chemical potential at 300 K, and averaged the number of open channels over the electrons' energies. The bulk's values are calculated likewise, along the same direction. The nominal thickness is that of a layer that holds the conductor's atoms at the bulk's mean volume for an atom. The excess energy is at 0 K, over as much of the bulk crystal as its atoms make, with the rest as Hf metal. That is a lower bound, as the conductor may form a richer compound before it can stand beside that element. 1 fΩ m² is 10⁻¹⁵ Ω m², and one quantum is 77.5 µS.", "structure_found_by": "It's a flat cut through the crystal. It keeps r²SCAN's bulk lattice along its plane, in the shortest repeat. PBEsol relaxed all its atoms, both as cut and from a shaken start with no symmetry. The shaken one ended no lower, to within 4 meV, so r²SCAN then relaxed the other. Longer repeats and other packings weren't searched, so it needn't be the lowest form, and a real film might reconstruct or break up. r²SCAN's relaxation has 0.1 eV of smearing, and k-points that span 40 Å or more. With those it also tried a start with parallel moments and one with mixed signs. The cell is 0.129 eV lower with moments, so it was relaxed again with them, and the other methods start from those. Each method's final run also started from larger moments, whose state is taken, with no further relaxation, if it's over 3 meV lower. Another magnetic order may be lower still.", "tests": "Our sums gave free electrons' exact conductance within 1% in one, two and three dimensions, but they can miscount at a node or a small gap, usually upwards, unless the mesh there is very fine. Several metals' bulk conductances are within about 1% of those that a second code, our DFT code, gave by another method, and CoSi's and CuAl2's within 3%. A finer mesh moved most tested bulks' by at most about 1%. In seven films, of Cu, Ru, Mo, NiAl, MoP, CoSi and NbAs, a cutoff of 600 eV, 5 Å more vacuum, denser k-points or a finer mesh for the bands moved r²SCAN's conductance by at most 1.1%, its excess energy by 0.4% and its work function by 0.03 eV (0.7%). ", "lab_check": "The conductance hasn't been checked against measurements. The work functions missed our check, on 24 clean faces of ten elements, in films of 1.5 nm or more, against Derry, Kern and Worth's recommended values (as arXiv:1902.07811 quotes them). On average r²SCAN's were 0.28 eV (5.9%) off, PBEsol's 0.20 eV (4.2%) and RPBE's 0.41 eV (8.7%), mostly too low, where our mark was 5%. Their changes between faces were 38 to 43% off, against a mark of 35%, though about 89% had the right sign.", "doubts": ["Some of these results are doubtful; see the notes after them."], "results": {"r²SCAN": {"ballistic_conductance_along": {"[10-1]": {"in_quanta_of_2e2_over_h_per_nm_of_width": 4.48, "per_area_of_the_cross_section_per_fOhm_m2": 0.534, "the_bulk's_per_fOhm_m2": 1.15, "over_the_bulk's": 0.463, "quanta_with_the_chemical_potential_shifted_by_eV": {"-0.2": 7.22, "-0.1": 5.98, "+0.1": 3.48, "+0.2": 3.18}, "percent_in_the_up_spin": 28, "conductivity_over_the_bulk's_if_all_states_had_one_lifetime": 0.177}, "[1-21]": {"in_quanta_of_2e2_over_h_per_nm_of_width": 4.66, "per_area_of_the_cross_section_per_fOhm_m2": 0.555, "the_bulk's_per_fOhm_m2": 1.16, "over_the_bulk's": 0.48, "quanta_with_the_chemical_potential_shifted_by_eV": {"-0.2": 7.34, "-0.1": 6.12, "+0.1": 3.61, "+0.2": 3.31}, "percent_in_the_up_spin": 28, "conductivity_over_the_bulk's_if_all_states_had_one_lifetime": 0.177}}, "density_of_states_at_the_chemical_potential_per_eV_and_atom_of_the_conductor": 0.521, "the_bulk's_density_of_states": 0.293, "work_function_eV": 4.48, "excess_energy_eV_per_atom": 0.467, "excess_energy_per_nominal_surface_J_m2": 2.13, "moments_in_the_atoms'_spheres_muB": {"least": -0.04, "most": 0.45, "sum": 0.88}}, "PBEsol": {"lengths_scaled_by": 0.9955, "ballistic_conductance_along": {"[10-1]": {"in_quanta_of_2e2_over_h_per_nm_of_width": 7.83, "per_area_of_the_cross_section_per_fOhm_m2": 0.937, "the_bulk's_per_fOhm_m2": 1.17, "over_the_bulk's": 0.8, "quanta_with_the_chemical_potential_shifted_by_eV": {"-0.2": 9.14, "-0.1": 8.27, "+0.1": 7.57, "+0.2": 6.76}, "percent_in_the_up_spin": 59, "conductivity_over_the_bulk's_if_all_states_had_one_lifetime": 0.272}, "[1-21]": {"in_quanta_of_2e2_over_h_per_nm_of_width": 8.15, "per_area_of_the_cross_section_per_fOhm_m2": 0.975, "the_bulk's_per_fOhm_m2": 1.17, "over_the_bulk's": 0.83, "quanta_with_the_chemical_potential_shifted_by_eV": {"-0.2": 9.48, "-0.1": 8.61, "+0.1": 7.87, "+0.2": 7.01}, "percent_in_the_up_spin": 59, "conductivity_over_the_bulk's_if_all_states_had_one_lifetime": 0.272}}, "density_of_states_at_the_chemical_potential_per_eV_and_atom_of_the_conductor": 0.857, "the_bulk's_density_of_states": 0.297, "work_function_eV": 4.52, "excess_energy_eV_per_atom": 0.497, "excess_energy_per_nominal_surface_J_m2": 2.28, "moments_in_the_atoms'_spheres_muB": {"least": -0.01, "most": 0.28, "sum": 0.55}}, "RPBE": {"lengths_scaled_by": 1.0108, "ballistic_conductance_along": {"[10-1]": {"in_quanta_of_2e2_over_h_per_nm_of_width": 5.18, "per_area_of_the_cross_section_per_fOhm_m2": 0.61, "the_bulk's_per_fOhm_m2": 1.13, "over_the_bulk's": 0.54, "quanta_with_the_chemical_potential_shifted_by_eV": {"-0.2": 9.93, "-0.1": 8.23, "+0.1": 3.94, "+0.2": 4.05}, "percent_in_the_up_spin": 28, "conductivity_over_the_bulk's_if_all_states_had_one_lifetime": 0.2}, "[1-21]": {"in_quanta_of_2e2_over_h_per_nm_of_width": 5.34, "per_area_of_the_cross_section_per_fOhm_m2": 0.63, "the_bulk's_per_fOhm_m2": 1.13, "over_the_bulk's": 0.555, "quanta_with_the_chemical_potential_shifted_by_eV": {"-0.2": 10.2, "-0.1": 8.42, "+0.1": 4.1, "+0.2": 4.2}, "percent_in_the_up_spin": 28, "conductivity_over_the_bulk's_if_all_states_had_one_lifetime": 0.2}}, "density_of_states_at_the_chemical_potential_per_eV_and_atom_of_the_conductor": 0.678, "the_bulk's_density_of_states": 0.315, "work_function_eV": 4.32, "excess_energy_eV_per_atom": 0.428, "excess_energy_per_nominal_surface_J_m2": 1.91, "moments_in_the_atoms'_spheres_muB": {"least": -0.04, "most": 0.45, "sum": 0.86}}, "PBEsol+SOC": {"no_result": "It's magnetic in PBEsol, and we added spin–orbit coupling only where there are no moments."}}, "agreement_on_the_conductance_per_area": {"[10-1]": {"range_across_methods_as_percent_of_their_mean": 58, "it_is": "below the bulk's in every method"}, "[1-21]": {"range_across_methods_as_percent_of_their_mean": 58, "it_is": "below the bulk's in every method"}}, "inside_the_film": {"about": "In r²SCAN. The shares of the conductance along [10-1] weigh each state by its projections on the atoms' spheres, which favour d orbitals.", "layers": 5, "spacings_of_the_top_layers_in_the_bulk_and_here_A": [[1.301, 1.336], [1.301, 1.274], [1.301, 1.274]], "percent_of_the_conductance_by_layer_from_the_top": [["Hf", 39.0], ["N", 4.1], ["Hf", 13.9], ["N", 4.1], ["Hf", 39.0]]}, "structure_in_r²SCAN": {"repeat_A": [[3.1866, 0.0, 0.0], [1.5933, 2.7597, 0.0]], "currents'_directions": {"[10-1]": [1.0, 0.0, 0.0], "[1-21]": [0.0, -1.0, 0.0]}, "atoms_A": [["Hf", 3.187, 1.84, 7.491], ["N", 0.0, 0.0, 8.826], ["Hf", 1.593, 0.92, 10.1], ["N", 3.187, 1.84, 11.374], ["Hf", 0.0, 0.0, 12.709]], "their_moments_muB": [0.45, 0.01, -0.04, 0.01, 0.45]}, "notes_on_the_results": {"doubts": ["It has moments in r²SCAN, unlike the bulk in these runs. r²SCAN tends to overestimate a metal's moments, so they may be too large or spurious.", "In RPBE the conductance changes by over half within 0.1 eV of the chemical potential, so a small error in the levels would move it much."]}, "run_times": ["r²SCAN relaxation of a bulk crystal, in VASP, 4 runs (2 atoms): 24 to 68 s each on 16 vCPUs (AMD EPYC, Intel Xeon).", "r²SCAN bands of a bulk crystal, in VASP (2 atoms): 215 s on 16 vCPUs (AMD EPYC).", "PBEsol relaxation of a bulk crystal, in VASP, 4 runs (2 atoms): 10 to 24 s each on 16 vCPUs (AMD EPYC, Intel Xeon).", "PBEsol bands of a bulk crystal, in VASP (2 atoms): 119 s on 16 vCPUs (AMD EPYC).", "RPBE relaxation of a bulk crystal, in VASP, 4 runs (2 atoms): 7 to 20 s each on 16 vCPUs (AMD EPYC).", "RPBE bands of a bulk crystal, in VASP (2 atoms): 96 s on 16 vCPUs (Intel Xeon).", "PBEsol bands with spin–orbit coupling of a bulk crystal, in VASP (2 atoms): 427 s on 16 vCPUs (Intel Xeon).", "PBEsol relaxation of a film, in VASP, 2 runs (5 atoms): 34 to 187 s each on 16 vCPUs (AMD EPYC).", "r²SCAN relaxation of a film, in VASP, 2 runs (5 atoms): 162 to 202 s each on 16 vCPUs (AMD EPYC).", "r²SCAN single point of a film, in VASP, 3 runs (5 atoms): 116 to 401 s each on 16 vCPUs (AMD EPYC, Intel Xeon).", "r²SCAN bands of a film, in VASP (5 atoms): 2,575 s on 16 vCPUs (Intel Xeon).", "r²SCAN single point of a bulk crystal, in VASP, 2 runs (2 atoms): 58 to 69 s each on 16 vCPUs (AMD EPYC).", "PBEsol bands of a film, in VASP (5 atoms): 550 s on 16 vCPUs (Intel Xeon).", "PBEsol single point of a film, in VASP (5 atoms): 128 s on 16 vCPUs (AMD EPYC).", "PBEsol single point of a bulk crystal, in VASP, 2 runs (2 atoms): 34 to 43 s each on 16 vCPUs (AMD EPYC).", "RPBE bands of a film, in VASP (5 atoms): 1,665 s on 16 vCPUs (Intel Xeon).", "RPBE single point of a film, in VASP (5 atoms): 107 s on 16 vCPUs (AMD EPYC).", "RPBE single point of a bulk crystal, in VASP, 2 runs (2 atoms): 26 to 43 s each on 16 vCPUs (Intel Xeon)."]}